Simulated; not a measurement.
{"formula": "CdZnS2", "space_group": "Cm", "property": "orbital make-up of the electronic states", "method": {"name": "r²SCAN, with Löwdin's projections of the states", "program": "our DFT code", "known_error": "In our tests on 61 crystals, our DFT code and VASP agreed within 0.05 eV on a centre and 1 point on a share nine times in ten, but another choice of orbitals often changes a share by 10 to 60% of itself, and typically moves a centre by 0.1 eV, or by 0.3 for an early metal's d and 0.7 for a metal's p."}, "notes": ["Our DFT code projects the states on free atoms' orbitals, made orthogonal by Löwdin's method, and our own script averages over energy, so counts and shares are approximate.", "A shell's centre is the mean energy of the middle 80% of its filled states, over all its element's atoms, and its marks are the means around their 10% and 90% points. Its count includes its share of the bonds, so a formally empty shell has one too.", "In our tests against measurement (in arXiv:1505.05245 and arXiv:2007.11150), r²SCAN put the d states of Zn and Cd 1.6 to 3.2 eV too high.", "Energies are from the valence-band top, and states are counted down to −17 eV. A shell may have gaps between its marks, so its centre is a mean and needn't be a level. Weight in a distant band can pull a mark far out, and the centre too.", "The shares of the highest filled and the lowest empty state are means over any states that are degenerate with them. Those within 0.3 eV can differ, since a flatter band nearby can outweigh that state.", "The remaining notes are on the crystal's structure and ground state.", "The gap in r²SCAN is typically 20 to 30% too narrow, by our tests."], "caution": "Some of these results are doubtful; see the notes after them.", "structure": {"cell": {"a": 13.169, "b": 3.954, "c": 6.942, "beta": 99.64}, "sites": [["Cd", "2a", 0, 0, 0], ["Cd", "2a", 0.2431, 0, 0.7322], ["Zn", "2a", 0.4918, 0, 0.4828], ["Zn", "2a", 0.7483, 0, 0.245], ["S", "2a", 0.1955, 0, 0.0718], ["S", "2a", 0.4381, 0, 0.7856], ["S", "2a", 0.6717, 0, 0.5258], ["S", "2a", 0.9286, 0, 0.3181]], "relaxed_in": "r²SCAN", "starting_structure": "a calculated one from the Alexandria database"}, "values": {"filled_shells": {"Cd 4d": {"electrons_per_atom": 10.0, "centre_eV": -7.69, "lower_mark_eV": -7.9, "upper_mark_eV": -7.1}, "Zn 3d": {"electrons_per_atom": 10.0, "centre_eV": -6.05, "lower_mark_eV": -6.3, "upper_mark_eV": -5.3}, "S 3p": {"electrons_per_atom": 5.2, "centre_eV": -2.3, "lower_mark_eV": -5.3, "upper_mark_eV": -0.7}}, "shares_within_0.3_eV_of_the_valence_band_top_percent": {"S 3p": 90, "Zn 3d": 4, "Cd 4d": 4, "the rest": 2}, "shares_within_0.3_eV_of_the_conduction_band_bottom_percent": {"S 3p": 8, "the rest": 92}, "shares_of_the_highest_filled_state_percent": {"S 3p": 91, "Cd 4d": 4, "Zn 3d": 4, "the rest": 1}, "shares_of_the_lowest_empty_state_percent": {"S 3p": 1, "the rest": 99}}, "ground_state": {"method": "r²SCAN", "program": "our DFT code", "energy_above_hull_meV_per_atom": 14, "magnetic_order": "none"}, "notes_on_the_results": {"notes": ["The rest of the states lies in shells that aren't named, such as most elements' outer s, or in no orbital, as between the atoms. At the conduction-band bottom it is so large that the named shells are a poor description. Most metals' empty p shells aren't projected on, so their neighbours' counts and shares take in part of that weight.", "The remaining notes are on the crystal's structure and ground state.", "Another structure of this formula, one built by analogy in space group I-42d, lies 6 meV per atom below the crystal."]}, "run_times": {"this_property": ["Our DFT code, r²SCAN single point with density of states (8 atoms, 196 k-points, 1,800-point k-mesh for the density of states): 29 s on 16 vCPUs (AMD EPYC)."]}}